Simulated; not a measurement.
{"material": "amorphous Ge₃₂Se₂₅Te₂₄S₁₉", "family": "infrared chalcogenide glasses", "design": {"base": "Ge", "second": "Te", "second_percent": 24, "third": "Se", "third_percent": 25, "fourth": "S", "fourth_percent": 19}, "nominal_atomic_percent": {"Ge": 32.0, "S": 19.0, "Se": 25.0, "Te": 24.0}, "method": "One cell of this glass, which learned potentials quenched from the melt and DFT then relaxed. One cell's values scatter about the glass's. The melts were cooled under a load, which was chosen to bring six trial glasses near their measured densities. So fast a quench leaves more disorder than a real glass has, and the composition may really crystallise or unmix. VASP then calculated the cells in r²SCAN+rVV10 at one k-point, without spin. A learned potential proposes how the ions follow a strain or a field, and directions in which it slides are pinned. That can leave one cell's modulus a fifth too high. The moduli are Voigt's averages, an upper bound. Neighbours are counted within 0.4 Å of the sum of their covalent radii but not across four-membered rings, and their means are over the atoms. The mean bond length averages each kind of bond's median. The formation energy is from the elements' crystals and molecules, with no correction. The electrons' responses are plain r²SCAN's. The spectrum is of independent electrons on a finer mesh, with the empty bands raised by HSE06's shift. Tauc's line is fitted where α is 100,000 to 400,000 per cm. The index is at 1550 nm, from that spectrum alone. The index leaves out the defects' absorption, below the Tauc gap or under 0.25 eV in r²SCAN. A nearly gapless cell's index can be a fifth from the others'.", "check_against_measurements": {"summary": "Against measurements on chalcogenide films and glasses, this method's mean error, and its root-mean-square error in a change, were: density 3% low and 4% (32 cases, and 1 with no value); Young's modulus 14% low and 20% (32 cases); index 7% high and 11% (18 cases); dielectric constant κ 4% high and 24% (8 cases, and 2 with no value); Tauc gap 22% low and 29% (27 cases). Over amorphous materials of all sorts, they were 1% high and 2% for 50 bond lengths, and 1% high and 13% for 53 coordination numbers. Between like materials the Tauc gap did no better than predicting no change. There were too few cases to judge dielectric constant κ. No formation energy or thermal conductivity was compared.", "properties": {"density": {"bar": "met", "least_change_taken_as_resolved": "10%"}, "Young's modulus": {"bar": "missed, with an error in a change of 20%, against a bar of 13% and 44% for predicting no change", "least_change_taken_as_resolved": "22%"}, "refractive index": {"bar": "missed, with an error in a change of 11%, against a bar of 3.5% and 22% for predicting no change", "least_change_taken_as_resolved": "13%"}, "mean bond length": {"bar": "missed, with an error in a change of 2.7% among films, against a bar of 2% and 22% for predicting no change", "least_change_taken_as_resolved": "4%"}, "mean coordination number": {"bar": "missed, with an error in a change of 13% (15% among films), against a bar of 10% and 69% for predicting no change", "least_change_taken_as_resolved": "17%"}}, "failed": {"Tauc gap, between like materials": "an error in a change of 29%, against a bar of 9% and 24% for predicting no change"}}, "atoms_in_the_cell": {"Ge": 32, "S": 19, "Se": 25, "Te": 24}, "density_g_per_cm3": 4.27, "youngs_modulus_gpa": 18.665, "mean_coordination": 2.62, "mean_bond_length_angstrom": 2.431, "formation_energy_ev_per_atom": -0.127, "static_dielectric_constant": 11.606, "refractive_index": 2.826, "tauc_gap_ev": 1.054, "bulk_modulus_gpa": 13.974, "shear_modulus_gpa": 7.306, "electronic_dielectric_constant": 7.662, "hse06_gap_between_levels_at_gamma_ev": 1.226, "failures": [], "structure_from_the_learned_potential": {"cubic_cell_side_angstrom": 14.528, "positions_angstrom": {"Ge": [[13.534, 1.443, 11.758], [2.848, 12.366, 14.224], [0.094, 2.798, 4.308], [4.779, 7.853, 13.023], [8.0, 8.438, 11.279], [7.522, 0.498, 8.081], [1.279, 9.203, 13.661], [7.166, 2.307, 14.042], [7.155, 10.204, 8.133], [4.681, 4.813, 14.407], [10.148, 3.026, 13.342], [10.837, 9.937, 8.675], [10.889, 6.667, 13.161], [1.66, 6.771, 7.352], [14.243, 9.803, 7.444], [8.052, 9.854, 0.937], [0.002, 1.228, 6.229], [3.246, 1.363, 5.246], [12.171, 6.83, 7.221], [13.432, 5.086, 10.902], [0.389, 12.245, 11.687], [6.035, 0.022, 4.91], [5.601, 12.814, 1.468], [12.173, 14.111, 0.195], [9.553, 7.952, 3.096], [13.209, 14.254, 3.265], [8.208, 12.291, 10.739], [5.954, 13.322, 13.634], [1.602, 3.234, 12.809], [2.57, 10.493, 8.68], [12.715, 8.299, 1.335], [11.372, 11.497, 2.367]], "S": [[2.131, 2.215, 3.485], [0.586, 1.817, 10.184], [7.516, 13.642, 6.333], [1.441, 10.85, 6.58], [8.181, 3.3, 12.298], [11.294, 13.197, 3.809], [6.549, 9.284, 12.779], [6.355, 11.641, 9.688], [12.613, 6.964, 11.77], [2.33, 1.742, 11.286], [2.105, 10.521, 0.703], [8.032, 7.558, 1.588], [14.27, 2.28, 13.663], [1.244, 13.533, 13.271], [14.063, 13.452, 1.409], [10.941, 12.118, 0.302], [4.408, 12.067, 12.644], [10.97, 7.737, 8.876], [6.395, 3.843, 0.948]], "Se": [[5.447, 1.038, 13.021], [2.081, 1.672, 7.282], [5.432, 2.314, 5.21], [8.129, 12.639, 13.064], [14.047, 10.138, 12.335], [3.652, 6.585, 8.77], [3.871, 13.598, 5.033], [2.834, 3.337, 0.263], [2.882, 8.822, 11.939], [10.961, 4.849, 0.139], [3.397, 13.693, 1.562], [8.806, 6.354, 12.015], [9.425, 10.377, 3.246], [11.093, 8.812, 14.176], [0.86, 8.514, 9.09], [11.662, 6.824, 2.883], [13.373, 10.248, 2.498], [13.106, 8.505, 5.8], [1.167, 5.258, 11.686], [1.333, 12.527, 9.582], [12.761, 11.299, 8.571], [0.255, 13.753, 4.973], [7.147, 8.02, 9.101], [5.306, 0.679, 8.9], [9.274, 10.911, 7.251]], "Te": [[0.394, 7.19, 0.57], [12.641, 2.226, 2.803], [2.703, 8.128, 4.949], [5.508, 7.767, 5.258], [12.618, 0.813, 7.956], [9.421, 14.278, 9.683], [9.304, 1.311, 0.626], [12.55, 13.558, 11.858], [5.603, 10.324, 2.054], [7.426, 14.097, 2.772], [10.518, 5.294, 5.916], [13.778, 5.034, 8.287], [8.848, 7.455, 5.564], [5.752, 3.098, 9.596], [8.604, 2.835, 7.681], [4.99, 5.505, 11.913], [0.073, 5.385, 4.329], [10.675, 1.702, 6.177], [5.879, 10.428, 5.847], [4.319, 7.163, 0.955], [9.97, 10.312, 11.184], [2.826, 5.437, 4.121], [5.175, 4.953, 7.555], [11.571, 3.035, 11.022]]}}, "structure_relaxed_by_dft": {"cubic_cell_side_angstrom": 14.58, "positions_angstrom": {"Ge": [[13.464, 1.601, 11.659], [2.89, 12.425, 14.307], [0.202, 2.844, 4.262], [4.795, 7.867, 13.064], [8.009, 8.443, 11.304], [7.525, 0.439, 8.15], [1.298, 9.267, 13.728], [7.199, 2.32, 14.098], [7.143, 10.232, 8.183], [4.677, 4.803, 14.423], [10.161, 3.074, 13.106], [10.835, 9.853, 8.778], [11.062, 6.84, 13.054], [1.551, 6.616, 7.448], [14.224, 9.708, 7.522], [8.124, 9.831, 0.945], [0.024, 1.306, 6.184], [3.295, 1.37, 5.274], [12.196, 6.709, 7.356], [13.465, 5.098, 11.361], [0.457, 12.341, 11.788], [6.101, 0.026, 4.962], [5.673, 12.868, 1.532], [12.224, 14.189, 0.147], [9.653, 7.978, 3.13], [13.326, 14.321, 3.211], [8.16, 12.229, 10.802], [6.021, 13.347, 13.743], [1.568, 3.439, 12.753], [2.494, 10.419, 8.695], [12.745, 8.357, 1.348], [11.464, 11.571, 2.352]], "S": [[2.246, 2.229, 3.468], [0.468, 2.029, 10.094], [7.601, 13.673, 6.356], [1.323, 10.823, 6.623], [8.082, 3.395, 12.327], [11.406, 13.283, 3.787], [6.578, 9.288, 12.822], [6.282, 11.584, 9.786], [12.721, 7.285, 11.685], [2.204, 1.922, 11.177], [2.119, 10.587, 0.733], [8.067, 7.562, 1.685], [14.235, 2.449, 13.553], [1.401, 13.691, 13.281], [14.167, 13.573, 1.32], [10.999, 12.195, 0.299], [4.49, 12.037, 12.789], [10.808, 7.647, 8.859], [6.349, 3.816, 0.976]], "Se": [[5.504, 0.981, 13.079], [2.096, 1.67, 7.299], [5.486, 2.309, 5.301], [8.139, 12.532, 13.154], [14.114, 10.274, 12.49], [3.514, 6.454, 8.936], [3.939, 13.649, 5.102], [2.9, 3.22, 0.103], [2.907, 8.91, 12.001], [11.212, 4.842, 14.362], [3.453, 13.724, 1.616], [8.902, 6.432, 12.098], [9.521, 10.423, 3.207], [11.062, 8.881, 14.319], [0.811, 8.439, 9.172], [11.735, 6.826, 2.891], [13.429, 10.29, 2.535], [13.062, 8.423, 5.9], [1.297, 5.549, 11.849], [1.28, 12.494, 9.62], [12.777, 11.191, 8.72], [0.325, 13.859, 4.928], [7.126, 8.026, 9.125], [5.286, 0.605, 8.931], [9.298, 10.993, 7.432]], "Te": [[0.371, 7.249, 0.58], [12.753, 2.252, 2.806], [2.798, 8.142, 5.064], [5.612, 7.786, 5.4], [12.59, 0.813, 7.789], [9.319, 14.303, 9.883], [9.476, 1.353, 0.401], [12.697, 13.655, 11.943], [5.709, 10.398, 2.163], [7.45, 14.256, 2.774], [10.435, 5.316, 5.98], [13.746, 5.014, 8.521], [8.957, 7.613, 5.61], [5.738, 3.021, 9.626], [8.57, 2.812, 7.756], [5.159, 5.549, 11.973], [0.219, 5.43, 4.155], [10.588, 1.77, 6.102], [6.038, 10.456, 5.8], [4.23, 7.152, 0.935], [9.961, 10.274, 11.265], [2.969, 5.539, 4.017], [5.089, 4.921, 7.69], [11.246, 2.628, 10.769]]}}, "run_times": ["melt and quench on a learned NEP in LAMMPS, and an anneal on PET-MAD-S 1.6, 6 runs (100 atoms): 1,050 to 1,089 s each on 4 vCPUs (AMD EPYC).", "r²SCAN+rVV10 relaxation in VASP, 6 runs (100 atoms): 849 to 1,604 s each on 16 vCPUs (AMD EPYC, Intel Xeon).", "r²SCAN response to a field in VASP, 4 runs (100 atoms): 1,601 to 2,598 s each on 16 vCPUs (AMD EPYC, Intel Xeon).", "r²SCAN+rVV10 force constants in VASP, 4 runs (100 atoms): 528 to 1,010 s each on 16 vCPUs (AMD EPYC, Intel Xeon).", "r²SCAN+rVV10 elastic constants in VASP, 6 runs (100 atoms): 808 to 1,533 s each on 16 vCPUs (AMD EPYC, Intel Xeon).", "HSE06 levels in VASP, 4 runs (100 atoms): 151 to 226 s each on 16 vCPUs (AMD EPYC, Intel Xeon).", "r²SCAN optical spectrum in VASP, 4 runs (100 atoms): 519 to 759 s each on 16 vCPUs (AMD EPYC, Intel Xeon)."]}